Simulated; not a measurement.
{"formula": "NiFe2O4", "space_group": "Imma", "property": "magnetic ground state among collinear orders", "method": {"name": "r²SCAN+U (U = 2.4 eV on Ni and 2.5 eV on Fe)", "program": "dft", "known_error": "On oxides and halides with a U in our tests, it told rightly whether a magnet has a net moment or is an antiferromagnet in 158 of 184, missed measured ordered moments by 0.3 μB on average, and gave an order to 10 of 11 that really have none. Its competing phases and elements may have used one too. Put on one zero, their energies agreed within 0.13 meV per atom in nine of ten, but about one magnetic run in fifty ended in another state."}, "notes": ["The moments are spins alone, and a site's is that within a sphere whose radius is about 0.4 of its atom's shortest bond.", "A label such as Fe1 counts that element's sites, in the structure's order.", "In our tests on oxides, the gap in r²SCAN with a U missed measured ones by 0.5 eV on average, and was about as often too wide as too narrow."], "caution": "Some of these results are doubtful; see the notes after them.", "values": {"magnetic_order": "ferrimagnetic", "kind_of_order_is_decided_in_this_method": true, "net_moment_μB_per_formula_unit": 2.0, "magnetisation_T": 0.32, "site_moments_μB": {"Ni": 1.64, "Fe1": 3.96, "Fe2": -3.73, "O1": 0.1}, "list_of_orders": [{"order": "the ground state's order (spins opposed in none of the Ni–Ni pairs at 2.97 Å, none of the Fe1–Ni pairs at 2.97 Å, all of the Fe1–Fe2 pairs at 3.45 Å and all of the Fe2–Ni pairs at 3.51 Å)", "energy_meV_per_magnetic_atom": -200}, {"order": "spins opposed in all of the Ni–Ni pairs at 2.97 Å, half of the Fe1–Ni pairs at 2.97 Å, all of the Fe1–Fe2 pairs at 3.45 Å and half of the Fe2–Ni pairs at 3.51 Å", "energy_meV_per_magnetic_atom": -162}, {"order": "spins opposed in none of the Ni–Ni pairs at 2.97 Å, half of the Fe1–Ni pairs at 2.97 Å, half of the Fe1–Fe2 pairs at 3.45 Å and all of the Fe2–Ni pairs at 3.51 Å", "energy_meV_per_magnetic_atom": -130}, {"order": "Fe opposed to Ni (spins opposed in none of the Ni–Ni pairs at 2.97 Å, all of the Fe1–Ni pairs at 2.97 Å, none of the Fe1–Fe2 pairs at 3.45 Å and all of the Fe2–Ni pairs at 3.51 Å)", "energy_meV_per_magnetic_atom": -63}, {"order": "parallel spins", "energy_meV_per_magnetic_atom": 0}]}, "measured": ["Measured on NiFe2O4 (Fd-3m): ordered moment 2.22 μB (for Ni, octahedral site, neutron diffraction).", "Measured on NiFe2O4 (inverse spinel, Fd-3m): ordered moment 2.22 μB (for Ni, neutron diffraction).", "Measured on NiFe2O4 (spinel, Fd-3m): saturation magnetisation 0.34 T (293 K).", "Measured on NiFe2O4 (spinel, Fd-3m): saturation magnetisation 0.339 T (290 K).", "Measured on NiFe2O4 (spinel, Fd-3m): saturation magnetisation 0.339 T (298 K).", "Measured on NiFe2O4 (inverse spinel, Fd-3m): saturation moment per atom 0.343 μB (0 K).", "Measured on NiFe2O4 (spinel, Fd-3m): saturation moment per atom 0.329 μB (low temperature).", "Measured on NiFe2O4 (inverse spinel, Fd-3m): saturation moment per atom 0.329 μB (extrapolated to 0 K)."], "structure": {"cell": {"a": 5.931, "b": 5.904, "c": 8.333}, "sites": [["Ni", "4a", 0, 0, 0], ["Fe", "4c", 0.25, 0.25, 0.25], ["Fe", "4e", 0, 0.25, 0.6211], ["O", "8h", 0, 0.0145, 0.2481], ["O", "8i", 0.2411, 0.25, 0.0095]], "relaxed_in": "r²SCAN+U (U = 2.4 eV on Ni and 2.5 eV on Fe)", "starting_structure": "a calculated one from the Materials Project"}, "ground_state": {"method": "r²SCAN+U", "program": "dft", "energy_above_hull_meV_per_atom": 0}, "notes_on_the_results": {"notes": ["By their coarse meshes of k-points, the list's energies can be several meV off.", "Spins are parallel out to 2.97 Å, and opposed in all of the Fe1–Fe2 pairs at 3.43 Å and in all of the Fe2–Ni pairs at 3.46 Å.", "This is the lowest state found from 19 collinear starts. The list's distances and energies, per Ni or Fe atom, are from rougher runs with fewer k-points, on the structure relaxed from parallel spins. With the two compared states relaxed and with the full k-points, this state lies 207 meV per Ni or Fe atom below parallel spins. The list leaves out further states, from −126 up."]}}